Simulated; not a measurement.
{"formula": "C10H15NO2", "space_group": "P-1", "property": "band gap", "method": {"name": "HSE06, without phonons or spin–orbit coupling, but for the values that name the coupling", "program": "dft", "known_error": ""}, "notes": ["Coordinates of k are in the reciprocal axes of the conventional cell."], "values": {"band_gap_eV": 3.55, "gap_type": "indirect, but nearly direct", "valence_top_at": "zone-boundary point k = (0, 0.5, 0.5)", "conduction_bottom_at": "zone-boundary point k = (0.5, 0.5, 0.5)", "least_direct_gap_eV": 3.57, "least_direct_gap_at": "zone-boundary point k = (0, 0.5, 0.5)", "band_gap_with_spin_orbit_eV": 3.55}, "structure": {"cell": {"a": 6.839, "b": 8.54, "c": 8.847, "alpha": 70.29, "beta": 72.46, "gamma": 80.49}, "sites": [["C", "2i", 0.0197, 0.2424, 0.1299], ["C", "2i", 0.0437, 0.9066, 0.7161], ["C", "2i", 0.072, 0.7535, 0.0048], ["C", "2i", 0.2628, 0.8265, 0.973], ["C", "2i", 0.2767, 0.6496, 0.2543], ["C", "2i", 0.2745, 0.9229, 0.6667], ["C", "2i", 0.3186, 0.6796, 0.4007], ["C", "2i", 0.3387, 0.9528, 0.8053], ["C", "2i", 0.3495, 0.4733, 0.2466], ["C", "2i", 0.3627, 0.7781, 0.0924], ["H", "2i", -0.0045, 0.8915, 0.615], ["H", "2i", 0.0331, 0.6419, 0.8369], ["H", "2i", 0.0363, 0.9788, 0.2596], ["H", "2i", 0.1865, 0.2427, 0.0816], ["H", "2i", 0.2433, 0.5903, 0.5174], ["H", "2i", 0.2631, 0.806, 0.404], ["H", "2i", 0.2772, 0.3826, 0.364], ["H", "2i", 0.2756, 0.0775, 0.8127], ["H", "2i", 0.3134, 0.4517, 0.1435], ["H", "2i", 0.3181, 0.0265, 0.5524], ["H", "2i", 0.3568, 0.8095, 0.6408], ["H", "2i", 0.4842, 0.6648, 0.3862], ["H", "2i", 0.5058, 0.9536, 0.7761], ["H", "2i", 0.5081, 0.8257, 0.0744], ["H", "2i", 0.5161, 0.4575, 0.2263], ["O", "2i", 0.0512, 0.6708, 0.2912], ["O", "2i", 0.1925, 0.3913, 0.7944], ["N", "2i", 0.0253, 0.326, 0.8419]], "relaxed_in": "r²SCAN+rVV10", "starting_structure": "a measured one from the Crystallography Open Database"}, "ground_state": {"method": "r²SCAN+rVV10", "program": "dft", "energy_above_hull_meV_per_atom": 249, "band_gap_eV": 2.69, "magnetic_order": "none"}, "notes_on_the_results": {"notes": ["Spin–orbit coupling doesn't change the gap in r²SCAN on this structure, and so is taken not to change HSE06's."]}, "run_times": {"this_property": ["HSE06 single point with band energies (56 atoms, 24 k-points, bands at 4 k-points): 33 s on 32 vCPUs (Intel Xeon).", "r²SCAN single point, 2 runs (56 atoms): 6 s (24 k-points) and 35 s (96 k-points) on 16 vCPUs.", "r²SCAN single point with band energies, 3 runs (56 atoms, 24 k-points): from 14 s (bands at 93 k-points) to 22 s (bands at 30 k-points) on 16 vCPUs, summing to 54 s.", "r²SCAN+SOC single point with band energies (56 atoms, 24 k-points, with a search for the band edges over many further k-points): 19 s on 16 vCPUs (AMD EPYC).", "Together these used 48 vCPU-minutes.", "Of these, the runs added for a study of the band edges with spin–orbit coupling (methods run: r²SCAN, r²SCAN+SOC) used 30 vCPU-minutes.", "A calculation may also rest on runs that weren't added for it."]}}